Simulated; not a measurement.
{"title": "HCl turning OH into H₂O, on hydroxylated wurtzite ZnO(0001), with 5.6 bridging OH per nm²", "sort": "an anion's removal by an acid", "process": "chemical etching, by neutral molecules or atoms in a vacuum, with no ions, light or solvent", "equation": "*Zn + *OH + HCl(g) → *Zn–Cl + H₂O(g)", "notation": "A star marks an atom that is bound to the rest of the solid, a dot a dangling bond, and (g) one molecule or atom in the gas.", "surface": "hydroxylated wurtzite ZnO(0001), with 5.6 bridging OH per nm².", "molecules": ["HCl, hydrogen chloride"], "series": [{"series": "A molecule parts over two of the surface's atoms (the proton's relay: none; the surface: hydroxylated wurtzite ZnO(0001), with 5.6 bridging OH per nm²; the atoms to which its halves are drawn: Zn and OH)", "what_changes": "the etchant", "here": "HCl"}, {"series": "A molecule parts over two of the surface's atoms (the etchant: HCl; the surface: hydroxylated wurtzite ZnO(0001), with 5.6 bridging OH per nm²; the atoms to which its halves are drawn: Zn and OH)", "what_changes": "the proton's relay", "here": "none"}, {"series": "A molecule parts over two of the surface's atoms (the etchant: HCl; the proton's relay: none; the atoms to which its halves are drawn: a cation and OH)", "what_changes": "the surface and its site", "here": "hydroxylated wurtzite ZnO(0001), with 5.6 bridging OH per nm²; Zn and OH"}], "method": {"slab": "The slab was cut from the bulk crystal, with 4 bilayers, of which the lowest 2 are held. It has one OH for every two top Zn, at places that were sought with the learned potential PET-MAD and ranked in r²SCAN+rVV10. Its back has H on half of the O, which fills its bands. For this record DFT relaxed all but the 54 held atoms of the slab's 114 (Zn₄₈H₁₂O₅₄), in a periodic cell of 11.17 by 11.17 Å at 120° (1.08 nm²) that is 27.5 Å high.", "dft": "Plane-wave PAW DFT, with a cutoff of 540 eV (around which the plane waves fade out), the Γ point alone, Gaussian smearing of 0.01 eV and a dipole correction. Each gas is one molecule in a box, at the same cutoff. Structures were converged on r²SCAN+rVV10's own forces, to 0.03 eV/Å unless a doubt says otherwise, by our optimiser, in which a learned potential only chooses the next point. Each energy is then a single point with a search for lower electronic states, magnetic ones included. The values in HSE06-D3(BJ), rev-vdW-DF2, RPBE and ωB97M-V are such single points on r²SCAN+rVV10's structures, and not those methods' own minima or saddles. RPBE has no dispersion term, so can put a state that dispersion binds, as it does a large adsorbed molecule, far too high.", "search": "Paths were searched with the potential PET-MAD (PET-MAD-S 1.6, learned from r²SCAN without spin), with D3(BJ) added. From 5 choices of reacting atoms it relaxed 128 poses with the bonds half made, tried to climb from 14 of them to saddles, and drove the bonds from 16 other starts, and found 10 paths, repeats included. The choices were of these sorts: over two bonded atoms; over two atoms that aren't bonded. One of the lowest paths was then tried in DFT. A lower path, or another reaction altogether, may exist. Any barrier between the gas and the path's start wasn't searched for in DFT. Beside those counts, a second search from 31 new starts, with another learned potential, offered DFT one further path. The lowest product was also sought by a second search, from new starts.", "zero_point_terms": "They are harmonic, from the vibrations of 17 atoms at and around the reacting bonds, with all the others held."}, "known_errors": ["This sort of step hasn't been checked against measurements. Where 17 saddles from the same search were set against experiments, mostly for small molecules on silicon and metals, r²SCAN+rVV10's energy from the gas was off by 0.38 eV on average (70% of their mean size), and too low in 16.", "In a random 44 steps with a whole barrier, a harder search from another seed moved that by a mean 0.04 eV (3%), and lowered no highest saddle by over 0.05 eV, but in two it found only a barrier 0.3 or 0.5 eV (5 or 48%) higher. Of eight with a partial or stray path, it lowered one by 1.05 eV (75% of those barriers' mean). Of 11 with no barrier, it gave a saddle in one. ", "Energies are electronic ones, extrapolated to no smearing, with no zero-point, thermal or entropy terms and no spin–orbit coupling. They hold for this slab and coverage, and the slab's size wasn't varied for this case."], "doubts": ["The slab is undoped, so the field of the crystal's spontaneous polarisation isn't screened by carriers."], "reacting_bonds": {"mechanism_searched": "The molecule's Cl goes to Zn. Its H goes to OH, which leaves as H₂O.", "site_and_mechanism": "over two bonded atoms", "bonds_to_form": ["Zn91–Cl115", "O105–H116"], "bonds_to_break": ["Cl115–H116"], "bonds_free_to_break_or_stay": ["O105–Zn91", "O105–Zn94", "O105–Zn99"]}, "outcome": "No barrier was found along this path. DFT followed it downhill to the reacted state. It starts 0.12 eV below the reactants apart, with the gas's nearest atom 2.8 Å from one of the surface's. The step's largest rise is from the path's end to the products apart.", "values": [{"quantity": "barrier from the path's start to its end", "definition": "No saddle was found, in r²SCAN+rVV10. The other methods didn't test that.", "eV": {"r²SCAN+rVV10": 0.0}}, {"quantity": "largest rise", "definition": "Each method's own largest rise from one state to a later one, between the reactants and the products, among the states that it calculated. In r²SCAN+rVV10 it's from the path's end to the products apart.", "eV": {"r²SCAN+rVV10": 1.1, "HSE06-D3(BJ)": 1.1, "rev-vdW-DF2": 1.0, "RPBE": 0.65, "ωB97M-V": 1.02}, "agreement": "The slab's 4 methods with dispersion span 0.10 eV, or 9% of r²SCAN+rVV10's value.", "zero_point_term_to_add_eV": {"r²SCAN+rVV10": -0.05}}, {"quantity": "reaction energy", "definition": "The energy of the products apart less that of the reactants apart. It's negative where the step releases energy. The surface after was relaxed from this path's end, and may not be in its lowest form.", "eV": {"r²SCAN+rVV10": -1.06, "HSE06-D3(BJ)": -1.19, "rev-vdW-DF2": -0.97, "RPBE": -0.92, "ωB97M-V": -1.07}, "agreement": "The slab's 4 methods with dispersion agree on the sign, and span 0.22 eV, or 21% of r²SCAN+rVV10's value. RPBE, without dispersion, has the same sign as r²SCAN+rVV10.", "zero_point_term_to_add_eV": {"r²SCAN+rVV10": 0.09}}, {"quantity": "reaction energy to the lowest product found", "definition": "The same equation's energy, to the lowest product of a separate search over sites and conformers, which a learned potential proposed and DFT relaxed. No path to that product was calculated. This case's series take this value. Its route or site: over two bonded atoms. In it Zn92 is bonded to O85, O80, O83 and O106; Zn95 is bonded to O88, O81, O83 and O107; Zn97 is bonded to O79, O85, O88 and Cl115; Cl115 is bonded to Zn97.", "eV": {"r²SCAN+rVV10": -1.19, "HSE06-D3(BJ)": -1.36, "rev-vdW-DF2": -1.13, "RPBE": -1.12, "ωB97M-V": -1.24}, "agreement": "The slab's 4 methods with dispersion agree on the sign, and span 0.23 eV, or 19% of r²SCAN+rVV10's value. RPBE, without dispersion, has the same sign as r²SCAN+rVV10."}, {"quantity": "reaction energy before anything leaves", "definition": "The energy of the path's end less that of the reactants apart.", "eV": {"r²SCAN+rVV10": -2.16, "HSE06-D3(BJ)": -2.3, "rev-vdW-DF2": -1.97, "RPBE": -1.57, "ωB97M-V": -2.08}, "agreement": "The slab's 4 methods with dispersion agree on the sign, and span 0.33 eV, or 15% of r²SCAN+rVV10's value. RPBE, without dispersion, has the same sign as r²SCAN+rVV10.", "zero_point_term_to_add_eV": {"r²SCAN+rVV10": 0.14}}, {"quantity": "desorption energy of what leaves", "definition": "The energy of the products apart less that of the path's end. It includes the surface's relaxation afterwards, and no barrier to it was searched for.", "eV": {"r²SCAN+rVV10": 1.1, "HSE06-D3(BJ)": 1.1, "rev-vdW-DF2": 1.0, "RPBE": 0.65, "ωB97M-V": 1.02}, "agreement": "The slab's 4 methods with dispersion agree on the sign, and span 0.10 eV, or 9% of r²SCAN+rVV10's value. RPBE, without dispersion, has the same sign as r²SCAN+rVV10.", "zero_point_term_to_add_eV": {"r²SCAN+rVV10": -0.05}}], "states": {"about": "All of these are r²SCAN+rVV10's, unless a key names another method. An atom's number is its place in the cell, and a bonded neighbour is any atom within about 1.3 times the sum of the covalent radii, which at a saddle can be a mere contact. Energies count from the surface before the step, with any arriving gas far away. Stiff vibrations are the harmonic ones above 1300 cm⁻¹, of the atoms around the reacting bonds alone. A slab's gap and edges are those of the whole thin slab at its k-points, surface states and underside included, so they aren't the material's own. Where a molecule has no bound empty level, its LUMO is a state of its box. The dipole is the whole cell's, and is positive where its positive end is on top.", "in_order": [{"state": "the surface before the step", "is": "a minimum", "lengths_Å": {"O105–Zn91": 2.2, "O105–Zn94": 2.2, "O105–Zn99": 2.09}, "stiff_vibrations_per_cm": [3829, 3830, 3831], "bonded_neighbours_Å": {"Zn91": "O87 1.98, O79 2.05, O82 2.05, O105 2.20, O108 2.21", "Zn94": "O90 1.98, O80 2.05, O82 2.05, O105 2.20, O106 2.21", "Zn99": "O87 1.94, O90 1.94, O81 1.95, O105 2.09", "O105": "H111 0.96, Zn99 2.09, Zn91 2.20, Zn94 2.20"}, "bader_charges_e": {"Zn91": 1.34, "Zn94": 1.34, "Zn99": 1.29, "O105": -1.25}, "gap_eV": {"r²SCAN+rVV10": 1.57, "HSE06-D3(BJ)": 2.86}, "band_edges_from_the_vacuum_eV": {"r²SCAN+rVV10": {"highest_filled": -4.23, "lowest_empty": -2.67}, "HSE06-D3(BJ)": {"highest_filled": -4.99, "lowest_empty": -2.13}}, "dipole_e_Å": 0.35}, {"state": "the arriving gas", "is": "a molecule of HCl", "lengths_Å": {"Cl115–H116": 1.28}, "stiff_vibrations_per_cm": [2974], "bonded_neighbours_Å": {"Cl115": "H116 1.28", "H116": "Cl115 1.28"}, "bader_charges_e": {"Cl115": -0.29, "H116": 0.29}, "homo_lumo_gap_eV": {"r²SCAN+rVV10": 7.77, "HSE06-D3(BJ)": 8.29}}, {"state": "the path's start", "is": "no minimum, but the point from which DFT's free relaxation began, as the potential's search placed it", "energy_eV": -0.12, "lengths_Å": {"Zn91–Cl115": 5.06, "O105–H116": 3.27, "Cl115–H116": 1.28, "O105–Zn91": 2.23, "O105–Zn94": 2.2, "O105–Zn99": 2.1}}, {"state": "the path's end", "is": "a minimum", "energy_eV": -2.16, "lengths_Å": {"Zn91–Cl115": 2.46, "O105–H116": 0.96, "Cl115–H116": 3.18, "O105–Zn91": 3.57, "O105–Zn94": 2.02, "O105–Zn99": 3.32}, "stiff_vibrations_per_cm": [1531, 1879, 3837, 3843, 3852], "bonded_neighbours_Å": {"Zn91": "O79 2.01, O87 2.04, O82 2.05, O108 2.18, Cl115 2.46", "Zn94": "O82 1.94, O90 1.97, O80 1.99, O105 2.02", "Zn99": "O81 1.89, O87 1.89, O90 1.90", "O105": "H116 0.96, H111 1.08, Zn94 2.02", "Cl115": "Zn91 2.46, Zn100 2.57", "H116": "O105 0.96"}, "bader_charges_e": {"Zn91": 1.32, "Zn94": 1.31, "Zn99": 1.25, "O105": -1.25, "Cl115": -0.72, "H116": 0.59}, "gap_eV": {"r²SCAN+rVV10": 1.63, "HSE06-D3(BJ)": 2.94}, "dipole_e_Å": -0.15, "other_bonds_since_the_reactants": "Zn100–Cl115 formed, and Zn92–O106 and Zn94–O106 parted"}, {"state": "the surface after the step", "is": "a minimum", "lengths_Å": {"Zn91–Cl115": 2.45}, "stiff_vibrations_per_cm": [3832, 3834], "bonded_neighbours_Å": {"Zn91": "O79 2.00, O87 2.03, O82 2.09, O108 2.19, Cl115 2.45", "Zn94": "O82 1.96, O90 1.97, O80 1.98, O106 2.10", "Zn99": "O81 1.87, O87 1.88, O90 1.89", "Cl115": "Zn91 2.45, Zn100 2.61"}, "bader_charges_e": {"Zn91": 1.31, "Zn94": 1.3, "Zn99": 1.24, "Cl115": -0.71}, "gap_eV": {"r²SCAN+rVV10": 1.62, "HSE06-D3(BJ)": 2.93}, "band_edges_from_the_vacuum_eV": {"r²SCAN+rVV10": {"highest_filled": -5.0, "lowest_empty": -3.38}, "HSE06-D3(BJ)": {"highest_filled": -5.81, "lowest_empty": -2.88}}, "dipole_e_Å": -0.11, "other_bonds_since_the_reactants": "Zn100–Cl115 formed"}, {"state": "the leaving gas", "is": "a molecule of H₂O", "lengths_Å": {"O105–H116": 0.96}, "stiff_vibrations_per_cm": [1642, 3811, 3913], "bonded_neighbours_Å": {"O105": "H116 0.96, H111 0.96", "H116": "O105 0.96"}, "bader_charges_e": {"O105": -1.13, "H116": 0.57}, "homo_lumo_gap_eV": {"r²SCAN+rVV10": 7.22, "HSE06-D3(BJ)": 7.97}}]}, "structures": {"about": "Positions in Å of the reacting groups and the atoms that hold them, with the vacuum along +z. The minima and saddles are r²SCAN+rVV10's. The slab is periodic in its plane, so two bonded atoms may be printed a cell apart.", "the path's start": "O79 1.81 -0.05 14.97; O80 1.80 6.42 14.97; O81 -3.78 3.19 14.97; O82 1.80 3.18 14.98; O87 -1.04 1.58 14.61; O90 -1.04 4.80 14.60; Zn91 0.69 1.57 15.57; Zn94 0.68 4.81 15.58; Zn99 -1.86 3.19 15.31; Zn100 3.72 3.19 15.31; O105 -0.30 3.20 16.72; O106 -0.30 6.41 16.70; O108 -0.29 -0.02 16.70; H111 -0.49 3.24 17.67; Cl115 1.37 2.61 20.47; H116 1.72 2.63 19.24", "the path's end": "O79 1.86 -0.19 14.89; O80 1.76 6.51 15.01; O81 -3.82 3.22 14.84; O82 1.77 3.15 14.85; O87 -0.91 1.68 14.73; O90 -1.01 4.86 14.69; Zn91 0.92 1.43 15.60; Zn94 0.84 4.77 15.36; Zn99 -1.94 3.24 14.99; Zn100 3.67 3.07 15.50; O105 0.15 4.51 17.23; O106 -1.49 6.33 17.30; O108 -0.25 -0.05 16.68; H111 -0.57 5.30 17.42; Cl115 2.54 1.79 17.42; H116 0.73 4.35 17.98"}, "run_times": ["search for the step's paths with the learned potential PET-MAD and D3(BJ) (116 atoms): 2,520 s on 16 vCPUs (AMD EPYC).", "starts for a second search with the learned potential PET-MAD and D3(BJ) (116 atoms): 267 s on 8 vCPUs (AMD EPYC).", "searches for saddles and their ends with a learned potential, and not DFT (116 atoms): 24 s on one shared H100.", "single points on a second search's paths with the learned potential PET-MAD and D3(BJ) (116 atoms): 192 s on 4 vCPUs (AMD EPYC).", "r²SCAN+rVV10 relaxation, with the learned potential PET-MAD choosing the steps, 6 runs (113 to 114 atoms): 31 to 334 s each on 16 vCPUs (AMD EPYC, Intel Xeon, Intel Xeon 6975P-C).", "r²SCAN+rVV10 single point, with a search for lower electronic states, 8 runs (113 to 116 atoms): 50 to 194 s each on 16 vCPUs (AMD EPYC, Intel Xeon).", "r²SCAN+rVV10 relaxation of a molecule in the DFT code, with the learned potential PET-MAD choosing the steps, 2 runs (2 to 3 atoms): 11 to 18 s each on 8 vCPUs (AMD EPYC, Intel Xeon).", "r²SCAN+rVV10 single point of a molecule in the DFT code, with a search for lower electronic states, 2 runs (2 to 3 atoms): 15 to 21 s each on 8 vCPUs (AMD EPYC, Intel Xeon).", "r²SCAN+rVV10 search for saddles and their ends in the DFT code, with the learned potential PET-MAD choosing the steps (116 atoms): 756 s on 16 vCPUs (Intel Xeon).", "search for the lowest product with the learned potential PET-MAD and D3(BJ) (116 atoms): 386 s on 16 vCPUs (AMD EPYC).", "first guesses at the step's saddles with the learned potential PET-MAD and D3(BJ) (116 atoms): 369 s on 16 vCPUs (AMD EPYC).", "relaxations with a learned potential, and not DFT (113 atoms): 13 s on one shared H100.", "checks of the proposed structures with the learned potential PET-MAD and D3(BJ) (116 atoms): 47 s on 8 vCPUs (AMD EPYC).", "relaxations with the learned potential PET-MAD and D3(BJ) (113 atoms): 74 s on 8 vCPUs (AMD EPYC).", "rev-vdW-DF2 single point, with a search for lower electronic states, 2 runs (113 to 114 atoms): 57 to 73 s each on 16 vCPUs (AMD EPYC, Intel Xeon).", "RPBE single point, with a search for lower electronic states, 2 runs (113 to 114 atoms): 27 to 31 s each on 16 vCPUs (AMD EPYC, Intel Xeon).", "HSE06-D3(BJ) single point, with a search for lower electronic states, 2 runs (113 to 114 atoms): 182 to 563 s each on 16 vCPUs (AMD EPYC, Intel Xeon).", "ωB97M-V single point, with a search for lower electronic states, 2 runs (113 to 114 atoms): 735 to 1,572 s each on 16 vCPUs (Intel Xeon).", "rev-vdW-DF2 single point of a molecule in the DFT code, with a search for lower electronic states, 2 runs (2 to 3 atoms): 12 to 20 s each on 8 vCPUs (AMD EPYC, Intel Xeon).", "RPBE single point of a molecule in the DFT code, with a search for lower electronic states, 2 runs (2 to 3 atoms): 6 to 11 s each on 8 vCPUs (AMD EPYC, Intel Xeon).", "HSE06-D3(BJ) single point of a molecule in the DFT code, with a search for lower electronic states, 2 runs (2 to 3 atoms): 14 to 20 s each on 8 vCPUs (AMD EPYC, Intel Xeon).", "ωB97M-V single point of a molecule in the DFT code, with a search for lower electronic states, 2 runs (2 to 3 atoms): 33 to 67 s each on 8 vCPUs (AMD EPYC, Intel Xeon).", "rev-vdW-DF2 single points on 2 structures in the DFT code, with a search for lower electronic states (116 atoms): 127 s on 16 vCPUs (Intel Xeon).", "RPBE single points on 2 structures in the DFT code, with a search for lower electronic states (116 atoms): 58 s on 16 vCPUs (Intel Xeon).", "HSE06-D3(BJ) single points on 2 structures in the DFT code, with a search for lower electronic states (116 atoms): 606 s on 16 vCPUs (Intel Xeon).", "ωB97M-V single points on 2 structures in the DFT code, with a search for lower electronic states (116 atoms): 1,274 s on 16 vCPUs (AMD EPYC).", "r²SCAN+rVV10 force constants by finite differences in the DFT code, 3 runs (113 to 116 atoms): 553 to 2,458 s each on 16 vCPUs (AMD EPYC, Intel Xeon).", "r²SCAN+rVV10 force constants by finite differences in the DFT code, 2 runs (2 to 3 atoms): 27 to 36 s each on 8 vCPUs (AMD EPYC)."]}